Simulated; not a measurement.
{"formula": "TaNb14In", "space_group": "P4/mmm", "property": "relaxed structure and formation energy", "method": {"name": "r²SCAN", "program": "dft", "known_error": "On alloys and other crystals with few anions or none in our tests, it missed measured formation enthalpies by 0.05 eV per atom and volumes by 1.5% on average. Its competing phases and elements may have used any of our builds. Put on one zero, their energies agreed within 0.13 meV per atom in nine of ten, but about one magnetic run in fifty ended in another state."}, "notes": ["A learned potential took the relaxation's first steps, and DFT finished it. No distortion of lower symmetry was looked for, except any that an order of spins or orbitals brings, so the crystal may be unstable against one.", "The values with spin–orbit coupling rest on a further run, with no atom moved. All the others leave it out.", "The hull is built from a list of measured and predicted phases of these elements, in the same method. Most of those were relaxed by a learned potential and then loosely by DFT, which in a few left the potential's cell as it was.", "In our tests the cohesive energies of 22 transition metals missed by 0.4 eV per atom on average, and a compound carries its elements' errors in proportion.", "The states at the Fermi level are averaged over about 0.1 eV.", "A label such as Nb1 counts that element's sites, in the structure's order.", "The formation energy is relative to bcc Ta, bcc Nb and tetragonal In.", "Our list of phases has no other structure of this formula, so none was compared."], "values": {"formation_energy_eV_per_atom": -0.016, "energy_above_hull_meV_per_atom": 16, "cohesive_energy_eV_per_atom": 6.29, "band_gap_eV": 0.0, "states_at_fermi_level_per_eV_per_atom": 1.12, "unenhanced_sommerfeld_coefficient_mJ_per_K2_per_mol_of_atoms": 2.65, "density_g_per_cm3": 9.08, "volume_Å3_per_atom": 18.25, "magnetic_order": "none", "formation_energy_with_spin_orbit_eV_per_atom": -0.018, "band_gap_with_spin_orbit_eV": 0.0, "states_at_fermi_level_with_spin_orbit_per_eV_per_atom": 1.12, "dimensions_of_bonding": 3, "is_polar": false, "nearest_neighbours_Å": {"Nb–Nb": 2.8, "Ta–Nb": 2.85, "Nb–In": 2.95}, "neighbours": {"Ta": "14 Nb (8 at 2.85 and 6 at 3.32 Å)", "Nb1": "12 Nb (8 at 2.80 and 4 at 3.32 Å) and 2 Ta at 3.32 Å", "Nb2": "12 Nb (8 at 2.89 and 4 at 3.32 Å) and 2 In at 3.32 Å", "Nb3": "14 Nb (8 at 2.85 and 6 at 3.32 Å)", "Nb4": "10 Nb (8 at 2.90 and 2 at 3.32 Å), 2 Ta at 3.32 Å and 2 In at 3.32 Å", "Nb5": "12 Nb at 2.80 to 3.41 Å, 1 Ta at 2.85 Å and 1 In at 2.95 Å", "In": "14 Nb (8 at 2.95 and 6 at 3.32 Å)"}, "lowest_mixture_of_other_formulas": [{"formula": "TaNb6In", "space_group": "Pm-3", "share_of_atoms": 0.5, "formation_energy_eV_per_atom": -0.064, "structure_is_from": "OQMD"}, {"formula": "Nb", "share_of_atoms": 0.5}], "energy_above_that_mixture_meV_per_atom": 16}, "structure": {"cell": {"a": 6.632, "c": 6.637}, "sites": [["Ta", "1a", 0, 0, 0], ["Nb", "1b", 0, 0, 0.5], ["Nb", "1d", 0.5, 0.5, 0.5], ["Nb", "2e", 0, 0.5, 0.5], ["Nb", "2f", 0, 0.5, 0], ["Nb", "8r", 0.2438, 0.2438, 0.2571], ["In", "1c", 0.5, 0.5, 0]], "relaxed_in": "r²SCAN", "before_relaxation": {"source": "a calculated one from the Alexandria database", "space_group": "P4/mmm", "cell": {"a": 6.658, "c": 6.661}, "sites": [["Ta", "1a", 0, 0, 0], ["Nb", "1b", 0, 0, 0.5], ["Nb", "1d", 0.5, 0.5, 0.5], ["Nb", "2e", 0, 0.5, 0.5], ["Nb", "2f", 0, 0.5, 0], ["Nb", "8r", 0.2444, 0.2444, 0.2562], ["In", "1c", 0.5, 0.5, 0]]}}, "notes_on_the_results": {"notes": ["The relaxed crystal is itself among the listed phases, one from Alexandria.", "No lower state came from starting with parallel or opposed spins."]}, "run_times": {"relaxation_and_ground_state": ["The learned potential PET-MAD, first guess at the structure, which DFT may not use (16 atoms): 15 s on 4 vCPUs (AMD EPYC).", "r²SCAN single point, 18 runs (16 atoms): from 10 s (108 k-points, light settings) to 36 s (108 k-points, spin-polarised, light settings) on 4 vCPUs (AMD EPYC), summing to 6.8 min.", "r²SCAN single point, 3 runs: from 11 s (16 atoms, 108 k-points, spin-polarised, light settings) to 22 s (32 atoms, 4×4×4 k-mesh, spin-polarised, light settings) on 16 vCPUs, summing to 54 s.", "r²SCAN relaxation (16 atoms, 128 k-points, 5 steps): 11 s on 16 vCPUs (Intel Xeon).", "r²SCAN single point with band energies (16 atoms, 150 k-points, bands at 98 k-points): 14 s on 16 vCPUs (AMD EPYC).", "r²SCAN single point with density of states (16 atoms, 54 k-points, 432-point k-mesh for the density of states): 11 s on 16 vCPUs (AMD EPYC).", "r²SCAN+SOC single point with density of states (16 atoms, 54 k-points, 432-point k-mesh for the density of states): 25 s on 16 vCPUs (AMD EPYC).", "Together these used 59 vCPU-minutes."]}}